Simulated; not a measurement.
{"formula": "Hf2TiC2", "space_group": "Pmmn", "property": "magnetic ground state among collinear orders", "method": {"name": "r²SCAN", "program": "dft", "known_error": "On metals with no moment on V to Ni or in an f shell in our tests, it told rightly whether a magnet has a net moment or is an antiferromagnet in 4 of 7, gave moments to 7 of 18 that have no magnetic order, and made weak magnets' moments several times too large. Its competing phases and elements may have used any of our builds. Put on one zero, their energies agreed within 0.13 meV per atom in nine of ten, but about one magnetic run in fifty ended in another state."}, "notes": ["The moments are spins alone, and a site's is that within a sphere whose radius is about 0.4 of its atom's shortest bond.", "The values with spin–orbit coupling rest on a further run, with no atom moved and the spins started along c. All the others leave it out."], "caution": "Some of these results are doubtful; see the notes after them.", "values": {"magnetic_order": "antiferromagnetic", "kind_of_order_is_decided_in_this_method": false, "net_moment_μB_per_formula_unit": 0.0, "site_moments_μB": {"Ti": [0.26, -0.26]}, "with_spin_orbit": {"sizes_of_spin_moments_μB": {"Ti": 0.27}}, "without_it_on_the_same_k_points": {"sizes_of_spin_moments_μB": {"Ti": 0.27}}, "list_of_orders": [{"order": "the ground state's order (spins opposed in none of the Ti–Ti pairs at 3.22 Å and all at 8.31 Å)", "energy_meV_per_magnetic_atom": -4.2}, {"order": "parallel spins", "energy_meV_per_magnetic_atom": 0}, {"order": "spins opposed in all of the Ti–Ti pairs at 3.22 Å and half at 8.31 Å", "energy_meV_per_magnetic_atom": 4.1}, {"order": "no moments", "energy_meV_per_magnetic_atom": 12.0}]}, "structure": {"origin_choice": 2, "cell": {"a": 3.222, "b": 4.605, "c": 9.459}, "sites": [["Hf", "2a", 0.25, 0.25, 0.0855], ["Hf", "2a", 0.25, 0.25, 0.75], ["Ti", "2a", 0.25, 0.25, 0.4131], ["C", "2b", 0.25, 0.75, 0.0887], ["C", "2b", 0.25, 0.75, 0.7295]], "relaxed_in": "r²SCAN", "starting_structure": "a calculated one from the Alexandria database"}, "ground_state": {"method": "r²SCAN", "program": "dft", "energy_above_hull_meV_per_atom": 93}, "notes_on_the_results": {"notes": ["By their coarse meshes of k-points, the list's energies can be several meV off.", "The magnetic order is undecided, since the lowest states are too close to rank with confidence. One of them has a net moment of 0.4 μB per formula unit, and the values are for another. Spins are parallel out to 7.92 Å, and opposed in all of the Ti–Ti pairs at 8.31 Å and in none at 8.54 Å. The spins form (001) layers 1.6 to 7.8 Å apart, two up and two down. DFT often gives a metal weak moments that the real one lacks, so this one's may not be real.", "This is the lowest state found from eight collinear starts. The list's distances and energies, per Ti, are from rougher runs with fewer k-points, on the structure relaxed from parallel spins. With the two compared states relaxed and with the full k-points, this state lies 2.7 meV per Ti below parallel spins."]}}